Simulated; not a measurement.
{"formula": "Li2MgPdO4", "space_group": "P2/m", "property": "band gap", "method": {"name": "HSE06, without phonons or spin–orbit coupling, but for the values that name the coupling", "program": "dft", "known_error": "We have no test on such crystals, and in our tests on nine compounds of Pd, Pt or Ir without moments, none an oxide, fluoride or chloride, HSE06 missed the measured gap by 0.3 eV on average, either way."}, "notes": ["If this gap lies between the filled and the empty d levels of Pd, excitations within that shell can absorb light far below it.", "HSE06's band edges were sought on its k-mesh, at points where the ground state's bands lie at or near their edges, and where its own levels pointed to a narrower gap. So a place that symmetry doesn't fix is usually taken from those bands, and is only rough.", "Coordinates of k are in the reciprocal axes of the conventional cell."], "values": {"band_gap_eV": 2.53, "gap_type": "indirect", "valence_top_at": "zone-boundary point k = (0.5, 0, −0.5)", "conduction_bottom_at": "near k = (0.25, 0.29, 0.26)", "least_direct_gap_eV": 2.65, "least_direct_gap_at": "zone-boundary point k = (0.5, 0, −0.5)", "band_gap_with_spin_orbit_eV": 2.54}, "structure": {"cell": {"a": 5.088, "b": 2.982, "c": 5.101, "beta": 108.72}, "sites": [["Li", "1a", 0, 0, 0], ["Li", "1f", 0, 0.5, 0.5], ["Mg", "1e", 0.5, 0.5, 0], ["Pd", "1g", 0.5, 0, 0.5], ["O", "2m", 0.2654, 0, 0.7551], ["O", "2n", 0.2715, 0.5, 0.2705]], "relaxed_in": "r²SCAN", "starting_structure": "a calculated one from the Alexandria database"}, "ground_state": {"method": "r²SCAN", "program": "dft", "energy_above_hull_meV_per_atom": 30, "band_gap_eV": 1.14, "magnetic_order": "none"}, "notes_on_the_results": {"notes": ["The gap with spin–orbit coupling is HSE06's, plus the 0.01 eV that the coupling adds to the gap in r²SCAN on this structure."]}, "run_times": {"this_property": ["HSE06 single point with band energies (8 atoms, 250 k-points, bands at 9 k-points): 12 s on 16 vCPUs (AMD EPYC).", "r²SCAN+SOC single point with band energies (8 atoms, 120 k-points, with a search for the band edges over many further k-points): 8 s on 16 vCPUs (Intel Xeon).", "Together these used 5.3 vCPU-minutes.", "Of these, the runs added for a study of the band edges with spin–orbit coupling (methods run: r²SCAN+SOC) used 2.1 vCPU-minutes.", "A calculation may also rest on runs that weren't added for it."]}}